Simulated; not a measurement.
{"formula": "Ba4AsPCl2", "space_group": "P2/m", "property": "effective masses", "method": {"name": "r²SCAN+rVV10 without spin–orbit coupling or phonons, as the bare bands' conductivity masses, averaged over each edge's carriers at 300 K", "program": "The DFT code and BoltzTraP2 26.3.1", "known_error": "In our tests against HSE06 with spin–orbit coupling, r²SCAN's mean masses were 8% off for the electrons of 12 semiconductors and 13% off for the holes of nine, which were mostly too light."}, "notes": ["A carrier's mass is the harmonic mean over directions.", "The distance to the next band is the least at one k-point, among the states within 0.1 eV of the edge.", "Coordinates of k are in the reciprocal axes of the conventional cell.", "The remaining notes are on the crystal's structure and ground state.", "The gap in r²SCAN+rVV10 is typically 20 to 30% too narrow, by our tests."], "structure": {"cell": {"a": 8.116, "b": 4.685, "c": 7.911, "beta": 110}, "sites": [["Ba", "2m", 0.2603, 0, 0.7716], ["Ba", "2n", 0.2466, 0.5, 0.2298], ["As", "1a", 0, 0, 0], ["P", "1e", 0.5, 0.5, 0], ["Cl", "1f", 0, 0.5, 0.5], ["Cl", "1g", 0.5, 0, 0.5]], "relaxed_in": "r²SCAN+rVV10", "starting_structure": "a calculated one from the Alexandria database"}, "values": {"electron_mass_mₑ": 0.47, "electron_masses_by_direction_mₑ": {"at 7° from the normal to the ab plane": 0.45, "at 7° from a": 0.48, "along b": 0.49}, "electron_density_of_states_mass_mₑ": 1.1, "effective_density_of_conduction_states_at_300_K_per_cm3": 2.9e+19, "conduction_bottom_at": "zone-boundary point k = (0.5, 0.5, −0.5)", "distance_to_the_next_conduction_band_eV": 0.0, "hole_mass_mₑ": 2.9, "hole_masses_by_direction_mₑ": {"along b": 1.4, "at 4° from the normal to the bc plane": 4.5, "at 4° from c": 11}, "hole_density_of_states_mass_mₑ": 5.6, "effective_density_of_valence_states_at_300_K_per_cm3": 3.3e+20, "valence_top_at": "Γ", "distance_to_the_next_valence_band_eV": 0.01}, "ground_state": {"method": "r²SCAN+rVV10", "program": "dft", "energy_above_hull_meV_per_atom": 1, "magnetic_order": "none"}, "notes_on_the_results": {"notes": ["The conduction band comes within 0.02 eV of its bottom at Γ too.", "Two bands meet at the conduction bottom, to within 5 meV."]}, "run_times": {"this_property": ["r²SCAN+rVV10 single point with band energies, 6 runs (8 atoms, 32 k-points): from 6 s (bands at 63 k-points) to 19 s (bands at 320 k-points) on 16 vCPUs (Intel Xeon), summing to 71 s.", "BoltzTraP2, band interpolation and Boltzmann transport (8 atoms, 6 bands, 635 irreducible k-points): 30 s on 4 vCPUs (AMD EPYC).", "Together these used 21 vCPU-minutes."]}}